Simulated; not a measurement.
{"formula": "YMnO4", "space_group": "I4_1/amd", "property": "altermagnetism and spin splitting", "method": {"name": "r²SCAN+U (U = 1.7 eV on Mn)", "program": "dft", "known_error": "Its classing of a given order agreed with a second analysis for all 137 antiferromagnets in our tests, so it is as sure as the calculated order and structure."}, "notes": ["The remaining notes are on the crystal's structure and ground state.", "In our tests on oxides, the gap in r²SCAN with a U missed measured ones by 0.5 eV on average, and was about as often too wide as too narrow.", "r²SCAN+U can choose the wrong magnetic order, or give one to a crystal that really has none."], "caution": "The crystal's structure or ground state is in some doubt; see the notes after the results.", "values": {"is_altermagnet": false, "largest_spin_moment_within_a_sphere_μB": 1.53}, "structure": {"origin_choice": 2, "cell": {"a": 7.105, "c": 6.214}, "sites": [["Y", "4a", 0, 0.75, 0.125], ["Mn", "4b", 0, 0.25, 0.375], ["O", "16h", 0, 0.069, 0.1993]], "relaxed_in": "r²SCAN+U (U = 1.7 eV on Mn)", "starting_structure": "a calculated one from the Alexandria database"}, "ground_state": {"method": "r²SCAN+U", "program": "dft", "energy_above_hull_meV_per_atom": 133, "magnetic_order": "antiferromagnetic"}, "notes_on_the_results": {"notes": ["In the calculated order, spins are opposed in all of the Mn–Mn pairs at 3.88 Å. The real crystal's pattern can be another.", "It isn't an altermagnet, since an inversion takes one spin's atoms to the other's, which makes the two spins' bands the same at every k-point. None of the orders that were searched is one.", "The remaining notes are on the crystal's structure and ground state.", "In rougher runs, whose k-points may differ, another magnetic order lies only 1.4 meV per Mn above the one that is given, and has a gap in r²SCAN+U that is about 0.4 eV narrower."]}}